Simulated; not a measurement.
{"formula": "Tl3YPu2Te6", "space_group": "C2/m", "property": "refractive index and optical absorption", "method": {"name": "r²SCAN+rVV10 by independent particles, moved to HSE06's gap, without excitons, local fields, phonons or spin–orbit coupling", "program": "dft", "known_error": "We have no test on magnets, and in our tests on 54 other crystals with direct gaps over 1.2 eV, it missed the refractive index measured below the gap by 3% on average."}, "notes": ["Spin–orbit coupling, which is left out, splits a partly filled f shell, and may change the gap and this spectrum markedly.", "The onsets share the error of HSE06's gap. We have no test on such magnets, and in our tests on four magnetic dioxides of actinides HSE06 missed the measured gap by 0.3 eV on average.", "The remaining notes are on the crystal's structure and ground state.", "A partly filled 5f shell has several states in r²SCAN, and a calculation can end in one that is up to 0.1 eV per atom above the lowest, with another gap and another ranking of the magnetic orders.", "With moments on an open 5f shell, the gap in r²SCAN+rVV10 was typically one to two thirds of HSE06's in our tests, both without spin–orbit coupling, which may narrow them.", "r²SCAN+rVV10 can choose the wrong magnetic order, or give one to a crystal that really has none."], "caution": "Some of these results are doubtful; see the notes after them.", "structure": {"cell": {"a": 7.739, "b": 13.554, "c": 8.443, "beta": 108.15}, "sites": [["Tl", "2a", 0, 0, 0], ["Tl", "4g", 0, 0.3314, 0], ["Y", "2d", 0, 0.5, 0.5], ["Pu", "4h", 0, 0.1663, 0.5], ["Te", "4i", 0.2444, 0, 0.7189], ["Te", "8j", 0.2365, 0.3361, 0.7171]], "relaxed_in": "r²SCAN+rVV10", "starting_structure": "a calculated one from the Alexandria database"}, "values": {"refractive_index_at_long_wavelengths": 2.95, "electronic_permittivity": 8.68, "refractive_index_at_589_nm": 3.31, "refractive_index_at_589_nm_by_polarisation": {"at 31° from c": 3.17, "along b": 3.35, "at 13° from a": 3.41}, "birefringence_at_long_wavelengths": 0.071, "birefringence_at_589_nm": 0.244, "abbe_number": null, "onset_of_direct_absorption_at_1_per_μm_eV": 1.58, "onset_above_band_gap_eV": 0.31, "onset_of_direct_absorption_at_10_per_μm_eV": 2.66, "direct_absorption_at_589_nm_per_μm": 5.3, "efficiency_of_an_ideal_solar_cell_0.5_μm_thick_by_direct_absorption_percent": 24.0}, "ground_state": {"method": "r²SCAN+rVV10", "program": "dft", "energy_above_hull_meV_per_atom": 0, "magnetic_order": "antiferromagnetic"}, "notes_on_the_results": {"notes": ["Every transition is moved up by 0.73 eV, which makes the least direct gap 1.27 eV, as in HSE06. That is also its band gap.", "The transition across r²SCAN+rVV10's least direct gap is forbidden or nearly so: its Kane energy 2|p|²/m is under 0.01 eV. The first transition at that point whose mean Kane energy is 1 eV or more lies 1.93 eV higher.", "Direct absorption that is under 1 per μm, but can still matter in a thick piece, begins at the least direct gap of 1.27 eV.", "Some polarisation reaches 1 per μm at 1.56 eV, and at 1.68 eV all of them do, a spread of 0.12 eV. The first polarisation lies along b and the last at 34° from c, 90° apart.", "Up to 8 eV, the mean ε₂, smoothed by 0.1 eV, has a peak of 17 at 4.8 eV.", "Light of 589 nm lies above the direct gap, so the index there is the real part of a complex one, which we haven't tested and which can change fast with the wavelength. The mean index rises by 0.2258 from 656 to 486 nm, for an Abbe number of 10.3, which doesn't count, since the crystal absorbs at or near those wavelengths.", "Sunlight (AM1.5G) offers 36.9 mA/cm² above the band gap of 1.27 eV, of which a film 500 nm thick on a mirror, with no reflection at its front, absorbs 27.1. With only the radiative loss of a perfect absorber with that gap, a film's efficiency would be 24.0%. That is as uncertain as the absorption near the edge.", "The shift exceeds the gap that it corrects, so the strength of the absorption near the edge is uncertain. Where that absorption is strong, the index is uncertain too, even at long wavelengths. In a magnet one shift for all transitions is crude, and those within an ion's own shell, which colour many such crystals, are missing. With Tl and Pu, spin–orbit coupling could lower the edge by anything from almost nothing to about 1.2 eV, and no value from this spectrum is corrected for that. If p, d or f levels of Tl, Pu and Te form a band edge, spin–orbit coupling mixes them, which can brighten a weak or forbidden transition, though not one that parity forbids, and can shrink the spread between polarisations. r²SCAN+rVV10 misplaces the f levels of Pu, so the transitions from or to them are unreliable.", "The remaining notes are on the crystal's structure and ground state.", "The ground state's moments on plutonium are the spins alone, without the orbital moments that spin–orbit coupling brings. The real moments on plutonium, and their order, may be quite different, or they may vanish.", "The ground state's band edges weren't searched for again with spin–orbit coupling, so its gap with that may be too wide."]}, "run_times": {"this_property": ["HSE06 single point with band energies, 2 runs (24 atoms, 8 k-points, bands at 2 k-points, spin-polarised): 31 to 47 min each on 32 vCPUs (Intel Xeon).", "PBEsol+U single point, 2 runs (24 atoms, 4 k-points, spin-polarised): 49 to 96 s each on 4 vCPUs (Intel Xeon).", "PBEsol+U search for the lowest filling of the orbitals (24 atoms, 4 k-points, spin-polarised, light settings): 6.8 min on 16 vCPUs (Intel Xeon).", "r²SCAN+rVV10 single point with independent-particle optics, 2 runs (24 atoms, 72 k-points, spin-polarised): 3.7 min (1 k-point for the optics, 98 empty bands) and 3.1 h (201 empty bands, k·p interpolation between the k-points) on 16 vCPUs (Intel Xeon).", "Together these used 95 vCPU-hours."]}}